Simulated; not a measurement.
{"property": "hyperfine couplings of a paramagnetic defect, as ESR and ENDOR would see them", "host": "diamond", "formula": "C", "defect": "Be on a site of C next to Mg on a site of C", "symbol": "Be_C–Mg_C", "charge": 1, "spin_S": "1/2", "method": "Every coupling is calculated by DFT, and not measured, in the plane-wave PAW program VASP 6.6.1 (a patched build), with the tensors as in Szász, Hornos, Marsman and Gali (Phys. Rev. B 88, 075202). Each is under its method's name: the screened hybrid HSE06; DD-PBE0, an unscreened hybrid with a share of 1/ε∞ = 0.173 of exact exchange (with ε∞ from r²SCAN in our DFT code); the meta-GGA r²SCAN; or the GGA PBEsol. With less exact exchange a trapped carrier tends to spread further. The cell has 216 sites, on r²SCAN's lattice from our DFT code, with the Γ point alone, a cutoff of 405 eV and the PAW files Be_sv, C and Mg_pv. The starting structure and the spin came from an earlier search over sites, shapes and spins, in r²SCAN and HSE06 in our DFT code. HSE06 relaxed it at that spin, aiming at forces under 0.05 eV/Å. Each method was then made self-consistent at that one structure and spin, from HSE06's orbitals. The contact term includes VASP's perturbative term for the core's polarisation at C, which VASP finds with a GGA's potential in every method. It leaves out the frozen core's polarisation at Mg. The calculation is scalar-relativistic, with no spin–orbit coupling, and so has no g shift and no orbital term. It has no vibrations either. Nuclear spins, moments and abundances are from EasySpin's table, after Stone (IAEA INDC(NDS)-0658 and 0650).", "lab_check": "For nuclei other than transition-metal guests' own, the method passed its check against 73 measured couplings of 45 centres: HSE06's median error in a coupling's size was 7%, with 65 within 30%. DD-PBE0's was 7%, r²SCAN's 10% and PBEsol's 19%. HSE06's median error in 16 measured quadrupole couplings' sizes was 8%, and 58 of 71 centres had the point group of their source's model. Signs weren't checked, and many of the measured values were read from abstracts or from others' tables. Another 8 measured centres have no finished calculation.", "known_error": "In tests in HSE06 on a few centres, the largest coupling of the atom with the most spin changed by up to 7% in a cell twice as large (5 centres, in SiC, AlN, Si₃N₄ and HfO₂), by up to 3% with a higher cutoff and finer grids (9 centres), and by under 1% when relaxed further (10). In the first two of those tests, weaker couplings changed by up to 11% and 6%. All of those were at the Γ point. For five more centres in smaller cells of InGaZnO₄, In₂O₃ and ZnO, three of them at a mean-value point, the higher cutoff and finer grids changed none by over 4%. In narrower gaps the spin reaches further, and the errors are larger: for Se⁺ in Si, in PBEsol, 512 sites on a mesh changed the nearest Si's coupling by about 20%, and a weaker one by over a factor of two. Each PAW file was tested on a few small radicals or free ions, against all-electron X2C in PySCF in the same functional, with the coupling's operator by our own code. Each isotope below has VASP's error in a for the worst test with s-like spin, and for the worst with pure p or d spin, whose a comes from polarisation alone, where there was such a test. Those errors are percentages of the all-electron HSE06 value, and a positive one lies on the side away from zero. With p or d spin, much of r²SCAN's and PBEsol's difference from HSE06 in a is this error in the core's treatment, so b and the atoms' spins compare the functionals more fairly. The field gradients weren't tested in that way. Quadrupole couplings of B, Zn, Ga, Ge and In may be somewhat off. Searching 61 defects again, with three times the random moves, found a lower state at 7 of their 183 stable charges (4%).", "definitions": "Couplings are for H = S·A·I, with the state's whole spin S, and include the sign of the isotope's magnetic moment. The isotropic part a is the contact term. The axial part b is half of the dipolar principal value of largest size, so an axial tensor has a + 2b along its axis and a − b across it. At g = 2, 28.0 MHz splits a line by 1 mT. Vzz is the electric field gradient's principal value of largest size, and η is |Vxx − Vyy|/|Vzz|. In the methods other than HSE06, b and Vzz are from the principal values whose axes lie nearest to HSE06's. An atom's spin is the net spin, in electrons, of all the space that is nearer to it than to any other atom, so a vacancy's is shared among its neighbours. The parts by angular momentum are those within its PAW sphere, which misses much of a diffuse orbital and can take in some of a neighbour's. Places are in Å from the defect's middle. They and the axes are in the Cartesian frame of the primitive cell below. A small v is a vacancy.", "notes": ["The quadrupole coupling of Be may be somewhat too large, through its PAW file.", "In r²SCAN the a of Be is a little rough. "], "structure_in_HSE06": {"in_words": "One Be lies 0.96 Å from a 4-fold site of C, with 6 C at 1.64 to 1.88 Å and 1 Mg at 1.91 Å. One Mg lies 0.59 Å from a 4-fold site of C, with 1 Be at 1.91 Å and 10 C at 2.02 to 2.62 Å. Those two atoms are 1.91 Å apart.", "atoms_as_element_x_y_z_spin": ["Be 0.57 -0.55 0.54 0.00", "Mg -0.57 0.55 -0.54 0.05", "C 0.96 -0.95 -1.00 0.00", "C 0.96 0.99 0.95 0.00", "C -0.98 -0.95 0.95 0.00", "C 1.82 -1.81 -0.04 0.00", "C 1.82 0.04 1.81 0.00", "C -0.02 -1.81 1.81 0.00", "C -1.89 1.93 0.11 0.42", "C -1.88 -0.11 -1.93 0.42", "C 0.11 1.91 -1.92 -0.17"]}, "spin_on_all_atoms_by_element": {"HSE06": {"Be": 0.0, "C": 0.94, "Mg": 0.05}, "DD-PBE0": {"Be": 0.0, "C": 0.95, "Mg": 0.05}, "r²SCAN": {"Be": 0.0, "C": 0.95, "Mg": 0.05}, "PBEsol": {"Be": 0.0, "C": 0.95, "Mg": 0.05}}, "isotopes": {"²⁵Mg": {"I": "5/2", "γ/2π_MHz/T": -2.608, "Q_barn": 0.199, "natural_abundance_percent": 10.0, "tests_on_radicals": {"with s-like spin": {"all_electron_a_in_HSE06_MHz": -177, "VASP's_error_percent": {"HSE06": 0, "r²SCAN": -6, "PBEsol": 0}}, "VASP's_error_in_b_in_HSE06_percent": 1}}, "⁹Be": {"I": "3/2", "γ/2π_MHz/T": -5.983, "Q_barn": 0.0529, "natural_abundance_percent": 100.0, "tests_on_radicals": {"with s-like spin": {"all_electron_a_in_HSE06_MHz": -180, "VASP's_error_percent": {"HSE06": 0, "r²SCAN": -8, "PBEsol": 1}}, "VASP's_error_in_b_in_HSE06_percent": -4}}, "¹³C": {"I": "1/2", "γ/2π_MHz/T": 10.708, "natural_abundance_percent": 1.07, "tests_on_radicals": {"with s-like spin": {"all_electron_a_in_HSE06_MHz": 288, "VASP's_error_percent": {"HSE06": 1, "r²SCAN": 9, "PBEsol": 5}}, "with pure p spin": {"all_electron_a_in_HSE06_MHz": 83.2, "VASP's_error_percent": {"HSE06": 5, "r²SCAN": 40, "PBEsol": 19}}, "VASP's_error_in_b_in_HSE06_percent": 3}}}, "about_the_shells": "No symmetry was imposed on the runs. The approximate point group has those of the crystal's operations that keep the nearby atoms within 0.07 Å (0.2 Å in a flexible network, if its bonds match), and the main spins and their couplings within 15%, in HSE06 or on a mesh if one was run. Spins and tensors are averaged over it, since the supercell and its k-point often have less symmetry than the defect. Where they split like nuclei by more than that, the group found is too low. A shell is the nuclei of one element that lie about as far from the defect's middle and whose principal values match within about 5% of the largest, by symmetry or by chance. Its values are their mean, and its place, neighbours and axis are those of one of them. Only the defect's own atoms, those with the most spin and the most strongly coupled are given, and none that lies nearly as close to the defect's image in the next cell. The values are for one frozen structure, whose spin can be gathered on fewer atoms than ESR finds. A real centre that hops or tunnels between like distortions shows their average, and one on another of the host's sites may differ.", "approximate_point_group": "Cs", "shells": [{"nucleus": "²⁵Mg", "count": 1, "role": "the defect's own", "place_Å": "-0.57 0.55 -0.54", "from_the_nearest_atom_with_the_most_spin_Å": 2.02, "neighbours": "1 Be at 1.91 Å and 8 C at 2.02 to 2.58 Å", "spin_on_each_atom": {"HSE06": 0.053, "DD-PBE0": 0.053, "r²SCAN": 0.05, "PBEsol": 0.049}, "spin_in_its_sphere_in_HSE06": {"s": -0.001, "p": 0.018, "d": 0.017}, "isotropic_a_MHz": {"HSE06": 4.68, "DD-PBE0": 5.76, "r²SCAN": 6.55, "PBEsol": 3.75}, "axial_b_MHz": {"HSE06": 3.34, "DD-PBE0": 2.71, "r²SCAN": 2.25, "PBEsol": 1.61}, "principal_values_in_HSE06_MHz": [11.4, 3.64, -0.97], "axis_of_b_in_HSE06": "-0.23 -0.69 0.69", "quadrupole_coupling_eQVzz/h_MHz": {"HSE06": -17.4, "DD-PBE0": -17.1, "r²SCAN": -17.2, "PBEsol": -15.2}, "η_in_HSE06": 0.3}, {"nucleus": "⁹Be", "count": 1, "role": "the defect's own", "place_Å": "0.57 -0.55 0.54", "from_the_nearest_atom_with_the_most_spin_Å": 3.51, "neighbours": "6 C at 1.64 to 1.88 Å and 1 Mg at 1.91 Å", "spin_on_each_atom": {"HSE06": 0.002, "DD-PBE0": 0.001, "r²SCAN": 0.001, "PBEsol": 0.004}, "spin_in_its_sphere_in_HSE06": {"p": 0.002}, "isotropic_a_MHz": {"HSE06": 0.16, "DD-PBE0": 0.23, "r²SCAN": 0.28, "PBEsol": 0.37}, "axial_b_MHz": {"HSE06": 0.27, "DD-PBE0": 0.28, "r²SCAN": 0.32, "PBEsol": 0.29}, "principal_values_in_HSE06_MHz": [0.7, -0.28, 0.07], "axis_of_b_in_HSE06": "0.50 0.61 -0.61", "quadrupole_coupling_eQVzz/h_MHz": {"HSE06": 1.69, "DD-PBE0": 1.67, "r²SCAN": 1.62, "PBEsol": 1.6}, "η_in_HSE06": 0.14}, {"nucleus": "¹³C", "count": 2, "role": "the one with the most spin in HSE06", "place_Å": "-1.88 -0.11 -1.93", "neighbours": "3 C at 1.48 to 1.52 Å and 1 Mg at 2.02 Å", "spin_on_each_atom": {"HSE06": 0.419, "DD-PBE0": 0.386, "r²SCAN": 0.37, "PBEsol": 0.297}, "spin_in_its_sphere_in_HSE06": {"s": 0.02, "p": 0.263}, "isotropic_a_MHz": {"HSE06": 80.5, "DD-PBE0": 71.6, "r²SCAN": 92.4, "PBEsol": 49.6}, "core's_part_of_a_in_HSE06_MHz": -56.6, "axial_b_MHz": {"HSE06": 48.6, "DD-PBE0": 45.1, "r²SCAN": 44.7, "PBEsol": 34.7}, "principal_values_in_HSE06_MHz": [178, 32.1, 31.7], "axis_of_b_in_HSE06": "0.56 0.60 0.57"}, {"nucleus": "¹³C", "count": 1, "place_Å": "0.11 1.91 -1.92", "from_the_nearest_atom_with_the_most_spin_Å": 2.84, "neighbours": "3 C at 1.47 to 1.51 Å and 1 Mg at 2.06 Å", "spin_on_each_atom": {"HSE06": -0.168, "DD-PBE0": -0.098, "r²SCAN": -0.031, "PBEsol": -0.002}, "spin_in_its_sphere_in_HSE06": {"s": -0.005, "p": -0.103}, "isotropic_a_MHz": {"HSE06": -13.4, "DD-PBE0": -3.65, "r²SCAN": 5.95, "PBEsol": 4.6}, "core's_part_of_a_in_HSE06_MHz": 22.2, "axial_b_MHz": {"HSE06": -18.7, "DD-PBE0": -11.0, "r²SCAN": -3.33, "PBEsol": -0.51}, "principal_values_in_HSE06_MHz": [-50.8, 5.96, 4.69], "axis_of_b_in_HSE06": "0.59 0.57 -0.57"}, {"nucleus": "¹³C", "count": 2, "place_Å": "-1.78 3.59 1.80", "from_the_nearest_atom_with_the_most_spin_Å": 2.38, "neighbours": "4 C at 1.53 to 1.54 Å", "spin_on_each_atom": {"HSE06": 0.037, "DD-PBE0": 0.034, "r²SCAN": 0.034, "PBEsol": 0.029}, "spin_in_its_sphere_in_HSE06": {"s": 0.004, "p": 0.025}, "isotropic_a_MHz": {"HSE06": 22.5, "DD-PBE0": 20.5, "r²SCAN": 23.0, "PBEsol": 15.8}, "core's_part_of_a_in_HSE06_MHz": -5.11, "axial_b_MHz": {"HSE06": 5.16, "DD-PBE0": 4.85, "r²SCAN": 4.88, "PBEsol": 4.05}, "principal_values_in_HSE06_MHz": [32.8, 17.4, 17.2], "axis_of_b_in_HSE06": "-0.47 0.63 0.63"}, {"nucleus": "¹³C", "count": 2, "place_Å": "-3.57 0.00 -3.59", "from_the_nearest_atom_with_the_most_spin_Å": 2.37, "neighbours": "4 C at 1.53 to 1.55 Å", "spin_on_each_atom": {"HSE06": 0.034, "DD-PBE0": 0.032, "r²SCAN": 0.031, "PBEsol": 0.026}, "spin_in_its_sphere_in_HSE06": {"s": 0.004, "p": 0.024}, "isotropic_a_MHz": {"HSE06": 21.7, "DD-PBE0": 20.0, "r²SCAN": 22.7, "PBEsol": 15.8}, "core's_part_of_a_in_HSE06_MHz": -4.71, "axial_b_MHz": {"HSE06": 4.73, "DD-PBE0": 4.41, "r²SCAN": 4.41, "PBEsol": 3.62}, "principal_values_in_HSE06_MHz": [31.2, 17.2, 16.8], "axis_of_b_in_HSE06": "0.60 0.51 0.62"}, {"nucleus": "¹³C", "count": 2, "place_Å": "-3.57 -1.79 -1.80", "from_the_nearest_atom_with_the_most_spin_Å": 2.39, "neighbours": "4 C at 1.54 to 1.55 Å", "spin_on_each_atom": {"HSE06": 0.034, "DD-PBE0": 0.032, "r²SCAN": 0.031, "PBEsol": 0.026}, "spin_in_its_sphere_in_HSE06": {"s": 0.004, "p": 0.024}, "isotropic_a_MHz": {"HSE06": 21.2, "DD-PBE0": 19.5, "r²SCAN": 22.1, "PBEsol": 15.3}, "core's_part_of_a_in_HSE06_MHz": -4.69, "axial_b_MHz": {"HSE06": 4.85, "DD-PBE0": 4.51, "r²SCAN": 4.52, "PBEsol": 3.66}, "principal_values_in_HSE06_MHz": [30.9, 16.4, 16.3], "axis_of_b_in_HSE06": "0.61 0.62 0.49"}, {"nucleus": "¹³C", "count": 2, "place_Å": "-2.67 0.89 -2.69", "from_the_nearest_atom_with_the_most_spin_Å": 1.48, "neighbours": "4 C at 1.48 to 1.55 Å", "spin_on_each_atom": {"HSE06": 0.0, "DD-PBE0": 0.001, "r²SCAN": -0.002, "PBEsol": 0.004}, "spin_in_its_sphere_in_HSE06": {"s": -0.002, "p": -0.005}, "isotropic_a_MHz": {"HSE06": -15.1, "DD-PBE0": -13.1, "r²SCAN": -13.6, "PBEsol": -8.84}, "core's_part_of_a_in_HSE06_MHz": 0.8, "axial_b_MHz": {"HSE06": 1.6, "DD-PBE0": 1.52, "r²SCAN": 1.46, "PBEsol": 1.34}, "principal_values_in_HSE06_MHz": [-17.5, -15.9, -11.9], "axis_of_b_in_HSE06": "0.64 0.17 0.75"}], "agreement_between_methods": {"about": "Each is against HSE06. The overlap is 1 − Σ|s − s′|/Σ(|s| + |s′|) over all atoms, and is 1 where their spins are the same. The counts and the mean are over the shells above that have a principal value of 5 MHz or more in HSE06, and the mean is of the changes' sizes, in the principal value whose axis lies nearest to that of HSE06's largest.", "DD-PBE0": {"overlap_of_the_atoms'_spins": 0.93, "shells_with_the_same_sign_of_a": "7 of 7", "same_strongest_shell": true, "mean_change_in_the_largest_principal_value_percent": 13}, "r²SCAN": {"overlap_of_the_atoms'_spins": 0.86, "shells_with_the_same_sign_of_a": "6 of 7", "same_strongest_shell": true, "mean_change_in_the_largest_principal_value_percent": 16}, "PBEsol": {"overlap_of_the_atoms'_spins": 0.75, "shells_with_the_same_sign_of_a": "6 of 7", "same_strongest_shell": true, "mean_change_in_the_largest_principal_value_percent": 42}}, "host_crystal": {"space_group": "Fd-3m", "primitive_cell_Å": ["0.0000 1.7799 -1.7799", "-1.7799 -1.7799 0.0000", "0.0000 1.7799 1.7799"], "supercell_matrix": [[-3, 0, 3], [-3, 0, -3], [-3, -6, -3]], "nearest_image_Å": 10.7}, "run_times": ["a rough start in PBEsol or PBEsol+U, an HSE06 relaxation, and the couplings in HSE06 and then in the three other methods, in VASP (216 atoms): 6,530 s on 16 vCPUs (Intel Xeon)."]}